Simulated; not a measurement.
{"formula": "LaPrCu2O2S2", "space_group": "P4mm", "property": "relaxed structure and formation energy", "method": {"name": "r²SCAN", "program": "our DFT code", "known_error": "On compounds of trivalent lanthanides with 4f in the core in our tests, it missed measured volumes by 1.5% and five formation enthalpies by 0.1 eV per atom on average. Its competing phases and elements may have used any of our builds. Put on one zero, their energies agreed within 0.13 meV per atom in nine of ten, but about one magnetic run in fifty ended in another state."}, "notes": ["A learned potential took the relaxation's first steps, and DFT finished it. No distortion of lower symmetry was looked for, except any that an order of spins or orbitals brings, so the crystal may be unstable against one.", "The hull is built from a list of measured and predicted phases of these elements, in the same method. Most of those were relaxed by a learned potential and then loosely by DFT, which in a few left the potential's cell as it was.", "A label such as S1 counts that element's sites, in the structure's order.", "Our list of phases has no other structure of this formula, so none was compared.", "Pr is calculated as trivalent, with its 4f electrons held in the core, so their moment and levels are left out. Its PAW file is pslibrary's, regenerated with an added f projector that was set by agreement with VASP.", "r²SCAN puts Cu's and Ag's filled d levels too high, so such a compound's gap is typically 0.6 to 1.1 eV too narrow, and can close."], "values": {"formation_energy_eV_per_atom": -2.212, "energy_above_hull_meV_per_atom": 3, "band_gap_eV": 2.09, "gap_is_direct": true, "least_direct_gap_eV": 2.09, "density_g_per_cm3": 6.23, "volume_Å3_per_atom": 16.76, "magnetic_order_without_4f_moments": "none", "dimensions_of_bonding": 3, "is_polar": true, "nearest_neighbours_Å": {"La–O": 2.35, "Pr–O": 2.35, "Cu–S": 2.4}, "neighbours": {"La": "4 O at 2.35 Å and 4 S at 3.26 Å", "Pr": "4 O at 2.35 Å and 4 S at 3.24 Å", "Cu": "4 S (2 at 2.40 and 2 at 2.41 Å) and 4 Cu at 2.81 Å [CuS₄ tetrahedron]", "O": "2 Pr at 2.35 Å and 2 La at 2.35 Å", "S1": "4 Cu at 2.41 Å and 4 Pr at 3.24 Å", "S2": "4 Cu at 2.40 Å and 4 La at 3.26 Å"}, "shortest_distances_of_other_pairs_Å": {"Pr–Cu": 3.58, "La–Cu": 3.61, "La–Pr": 3.77, "La–La": 3.97, "Pr–Pr": 3.97}, "lowest_mixture_of_other_formulas": [{"formula": "LaCuOS", "space_group": "P4/nmm", "share_of_atoms": 0.5, "formation_energy_eV_per_atom": -2.268, "structure_is_from": "the Materials Project"}, {"formula": "Pr2O2S", "space_group": "P-3m1", "share_of_atoms": 0.312, "formation_energy_eV_per_atom": -3.328, "structure_is_from": "the Materials Project"}, {"formula": "Cu3S2", "space_group": "P-42_1m", "share_of_atoms": 0.156, "formation_energy_eV_per_atom": -0.267, "structure_is_by_analogy": true}, {"formula": "Cu", "share_of_atoms": 0.031}], "energy_above_that_mixture_meV_per_atom": 3}, "structure": {"cell": {"a": 3.97, "c": 8.508}, "sites": [["La", "1a", 0, 0, 0], ["Pr", "1b", 0.5, 0.5, 0.2958], ["Cu", "2c", 0.5, 0, 0.6454], ["O", "2c", 0.5, 0, 0.1482], ["S", "1a", 0, 0, 0.4851], ["S", "1b", 0.5, 0.5, 0.8044]], "relaxed_in": "r²SCAN", "before_relaxation": {"source": "a calculated one from the Open Quantum Materials Database", "space_group": "P4mm", "cell": {"a": 3.964, "c": 8.476}, "sites": [["La", "1a", 0, 0, 0], ["Pr", "1b", 0.5, 0.5, 0.2974], ["Cu", "2c", 0.5, 0, 0.6487], ["O", "2c", 0.5, 0, 0.149], ["S", "1a", 0, 0, 0.488], ["S", "1b", 0.5, 0.5, 0.8092]]}}, "notes_on_the_results": {"notes": ["Through its 4 O and 4 S, La shares faces with 4 La, edges with 4 Pr and 4 Cu, and corners with 4 La and 8 Cu. Through its 4 O and 4 S, Pr shares faces with 4 Pr, edges with 4 La and 4 Cu, and corners with 4 Pr and 8 Cu. Through its 4 S, Cu shares edges with 2 La, 2 Pr and 4 Cu, and corners with 4 La, 4 Pr and 4 Cu (Cu–S–Cu 111°).", "The formation energy is relative to double hcp La, double hcp Pr, fcc Cu, O₂ molecules and orthorhombic S₈.", "Holding 4f in the core leaves false steps in formation energy from one lanthanide to the next. In our tests against measurement, and relative to La₂O₃, the sesquioxides in plain r²SCAN are bound too weakly by 0.4 eV for each Pr, 0.25 for Nd and 0.1 for Sm, and too strongly by up to 0.1 for Tb to Er and 0.2 for Tm. Gd's and Lu's, with 4f in the valence, are 0.15 and 0.2 too weak on that scale. The steps are smaller in alloys. The energy above the hull mostly cancels these steps. r²SCAN binds monovalent Cu in oxides too weakly against divalent Cu and the metal, by about 0.1 eV for each Cu atom in our test against measurement. So it makes Cu₂O unstable against CuO and Cu, though the real one is stable. A frozen 4f shell overstates the lanthanides' contraction. In our r²SCAN tests against measured cells, insulators' volumes were typically 2% too large with Pr or Nd and 1 to 2% too small with Dy to Tm, against 0.5% too large with Y, La or Lu. Pr's filled 4f level can really lie above the anions' bands, and narrow the gap greatly. Pr₂O₃'s measured optical gap is 3.9 eV (quoted by Boust et al., arXiv:2110.00400), while in our test HSE06 gave 5.3 with Pr's 4f shell frozen.", "No moments survive from a start with parallel spins.", "The band gap is direct, at Γ."]}, "run_times": {"relaxation_and_ground_state": ["The learned potential PET-OMat, first guess at the structure, which DFT may not use (8 atoms): 9 s on 4 vCPUs (AMD EPYC).", "Our DFT code, r²SCAN single point, 2 runs (8 atoms): 12 s (64 k-points, spin-polarised) and 13 s (294 k-points) on 4 vCPUs (Intel Xeon).", "Our DFT code, r²SCAN relaxation (8 atoms, 64 k-points, 6 steps): 15 s on 4 vCPUs (Intel Xeon).", "Our DFT code, r²SCAN single point with band energies, 2 runs (8 atoms, 64 k-points): 8 s (bands at 3 k-points) and 10 s (bands at 63 k-points) on 4 vCPUs.", "Together these used 4.5 vCPU-minutes."]}}